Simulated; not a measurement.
{"step": "CCF3* → CCF2* + F*", "face": "Ir(111)", "about": "Part of a network of reactions for the thermal atomic layer deposition of Ir on itself. The slab was cut from the crystal at rev-vdW-DF2's lattice (a = 3.859 Å), and is 11.1 Å thick, with its lowest 67% of atoms held. In rev-vdW-DF2's tests of this slab with Cl, CO and an adatom, a finer k-mesh than the energies' moved an energy of adsorption by up to 0.02 eV (1.0%), a wider cell (where the site was the same) by 0.05 eV (2.3%), and more held layers by 0.06 eV (2.9%), where the percentages are of those energies' mean size.", "method": "Plane-wave PAW DFT in our DFT code. rev-vdW-DF2 made the structures and vibrations, from starts that learned potentials proposed, and r²SCAN+rVV10, optB88-vdW and RPBE are single points on those structures. optB88-vdW is close kin to rev-vdW-DF2, so their agreement shows little, and RPBE has no dispersion, so it binds large fragments too weakly. A star marks what is adsorbed. Each fragment is alone in its cell on a clean face, where a film that grows is crowded and rough. Energies are electronic, with no zero-point energy unless they say so. The slab is Ir96, with its lowest 64 atoms held, in a cell of 1.03 nm² by 27.5 Å, with a dipole correction. Its k-mesh is 2×2 shifted for structures and 3×3 shifted for energies, which are extrapolated from a Gaussian smearing of 0.2 eV. Each energy had a search for lower electronic states. rev-vdW-DF2's also tested for a magnet, and the other methods have spin only where it found one. Wavenumbers are with the slab held still, so by the reduced mass the stretch of a bond to one of its atoms is too low, by up to about half where that atom is much the lighter. Reactants and products are each at their lowest found, and apart, from runs that aren't among those timed here. Atoms count as bonded within 1.22 times the sum of their covalent radii plus 0.1 Å, and hollows of different stacking aren't told apart.", "search": "The learned potential PET-MAD began 18 scans and 40 guesses with the bonds half made, and refined the lowest, which it also tried at 24 other places. Another learned potential climbed from 32 copies of the lowest tops. DFT tried 2 of the lowest paths, and a lower one may exist. Moves between sites and conformers are taken to be faster than the step. One calculator jumped between all these structures, which is the likely cause of any warning on its trajectory's energy.", "known_errors": ["Against 15 barriers of small molecules on Ru, Rh, Ir and NiAl, derived from measurements (three are those of functionals that match molecular beams, one of them RPBE), the mean absolute error was 0.41 eV (46% of the mean size) in rev-vdW-DF2, 0.50 (55%) in r²SCAN+rVV10, 0.35 (39%) in optB88-vdW and 0.16 (18%) in RPBE. On average rev-vdW-DF2 put the 7 from the gas 0.56 eV (77%) too low, the 5 splittings on the surface 0.29 eV (31%) too low and the 3 recombinations 0.28 eV (22%) too high. In rev-vdW-DF2, 29 differences between them of over 0.2 eV (0.87 on average) were 58% off, and 86% had the right sign. So rev-vdW-DF2 missed our pass mark (0.2 eV and 25%, with differences under 50% off and 85% right in sign). RPBE met it. Trends between faces are barely tested. No measured case had a halogen, a precursor or a large ligand, or was on Mo or a silicide.", "A random 162 steps were searched again on PET-MAD alone, about three times as hard and from another seed. In rev-vdW-DF2 its top was over 0.1 eV lower (about 14% of a typical barrier) in 24, and that much higher in 11. Only 10 of the lower ones were converged saddles that lead to the products, and those were at most 0.5 eV lower.", "As a test of the program alone, VASP made r²SCAN+rVV10 single points on the same structures for 1099 steps of smaller fragments without spin. Its barriers differed from our DFT code's by a mean 0.004 eV (0.6% of their mean size), and by at most 0.03."], "outcome": "The top is a saddle that was converged on DFT's forces, with a negative curvature along its mode. DFT relaxations from its two sides gave the structures before and after it. Those could stop at 0.05 eV/Å, so either may be a shelf and no true minimum.", "top_above_the_reactants_eV": {"rev-vdW-DF2": 1.13, "r²SCAN+rVV10": 1.17, "optB88-vdW": 1.11, "RPBE": 1.31, "range": "0.20 eV, 17% of their mean size (0.06 eV without RPBE)"}, "reaction_energy_eV": {"rev-vdW-DF2": 0.48, "r²SCAN+rVV10": 0.43, "optB88-vdW": 0.47, "RPBE": 0.61, "range": "0.18 eV, 36% of their mean size (0.05 eV without RPBE)", "signs": "agree"}, "rates": {"about": "By transition-state theory, at kT/h over the highest in free energy of the top and the two sides, with no tunnelling, diffusion or count of equivalent paths. Where two fragments meet, a constant is per site, and is to be multiplied by both coverages. The adsorbate's atoms vibrate harmonically on a rigid slab, with imaginary modes and those under 50 cm⁻¹ raised to that, which understates the entropy of what is loosely bound.", "°C": [200, 300, 400], "forward": {"rev-vdW-DF2_zero_point_change_to_the_top_eV": -0.05, "rev-vdW-DF2_prefactor_over_the_top_at_300_°C_per_s": "3.4e+12", "log10_rate_constant_per_s": {"rev-vdW-DF2": [1.0, 3.1, 4.5], "r²SCAN+rVV10": [0.5, 2.7, 4.2], "optB88-vdW": [1.2, 3.2, 4.7], "RPBE": [-1.0, 1.4, 3.1], "range": [2.2, 1.8, 1.6], "range_without_RPBE": [0.7, 0.5, 0.5]}}, "backward": {"rev-vdW-DF2_zero_point_change_to_the_top_eV": 0.0, "rev-vdW-DF2_prefactor_over_the_top_at_300_°C_per_s": "3.7e+12", "log10_rate_constant_per_s": {"rev-vdW-DF2": [5.6, 6.8, 7.7], "r²SCAN+rVV10": [4.6, 6.0, 7.0], "optB88-vdW": [5.8, 7.0, 7.8], "RPBE": [5.0, 6.4, 7.3], "range": [1.2, 1.0, 0.8], "range_without_RPBE": [1.2, 1.0, 0.8]}}}, "in_rev-vdW-DF2": {"apart": {"CCF3*": "C to 3 Ir", "CCF2*": "C to 3 Ir; C to 1 Ir", "F*": "F to 1 Ir"}, "along_the_path": {"before": {"eV_against_the_top_on_the_structures_mesh": -1.14, "parting_C2–F3_Å": 1.35, "bonded": "C to 3 Ir"}, "top": {"eV_against_the_top_on_the_structures_mesh": 0.0, "parting_C2–F3_Å": 1.97, "bonded": "C to 3 Ir; F to 1 Ir"}, "after": {"eV_against_the_top_on_the_structures_mesh": -0.63, "parting_C2–F3_Å": 4.27, "bonded": "C to 3 Ir; C to 1 Ir; F to 1 Ir"}}, "at_the_top": {"bonds_to_the_slab_Å": {"C1–Ir(s)": [2.02, 2.02, 2.1], "F3–Ir(s)": [2.14]}, "own_bonds_Å": {"C1–C2": 1.43, "C2–F4": 1.31, "C2–F5": 1.31}, "bader_charge_e": -0.68, "bader_charges_e": {"C1": -0.33, "C2": 1.45, "F3": -0.57, "F4": -0.61, "F5": -0.61}, "work_function_eV": {"clean": 5.75, "with_it": 5.63}, "d_band_centre_of_the_bonded_atoms_when_clean_eV": -2.13, "largest_move_of_a_slab_atom_Å": 0.13, "wavenumbers_cm-1": "300i 72 98 104 215 237 302 316 437 593 627 637 958 1245 1323", "structure_Å": "C1 0.00 0.00 1.27; C2 0.46 0.26 2.59; F3 2.12 1.22 2.16; F4 -0.06 1.20 3.33; F5 1.01 -0.66 3.33; Ir(s) -1.53 -0.87 0.13; Ir(s) 1.27 -0.94 0.01; Ir(s) -0.19 1.57 0.01; Ir(s) 2.58 1.49 0.08"}}, "run_times": ["a search for a fragment's poses with the learned potential PET-MAD (101 atoms): 538 s on 16 vCPUs (AMD EPYC).", "a search for a step's saddles with the learned potential PET-MAD (101 atoms): 1,088 s on 16 vCPUs (AMD EPYC).", "rev-vdW-DF2 search for a saddle and its ends in our DFT code, with the learned potential PET-MAD choosing the steps (101 atoms): 1,446 s on 16 vCPUs (Intel Xeon).", "rev-vdW-DF2 relaxation of a slab in our DFT code (96 atoms): 58 s on 16 vCPUs (AMD EPYC).", "rev-vdW-DF2 single point on a slab in our DFT code, with a search for lower electronic states, 3 runs (96 to 101 atoms): 30 to 471 s each on 16 vCPUs (AMD EPYC).", "r²SCAN+rVV10 single point on a slab in our DFT code, with a search for lower electronic states, 2 runs (96 to 101 atoms): 206 to 249 s each on 16 vCPUs (AMD EPYC).", "optB88-vdW single point on a slab in our DFT code, with a search for lower electronic states, 2 runs (96 to 101 atoms): 52 to 95 s each on 16 vCPUs (AMD EPYC).", "RPBE single point on a slab in our DFT code, with a search for lower electronic states, 2 runs (96 to 101 atoms): 39 to 55 s each on 16 vCPUs (AMD EPYC).", "searches for saddles and their ends with a learned potential, and not DFT (101 atoms): 22 s on one shared H100.", "rev-vdW-DF2 force constants of an adsorbate by finite differences in our DFT code (101 atoms): 686 s on 16 vCPUs (AMD EPYC)."]}